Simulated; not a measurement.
{"material": "amorphous Si₅₅B₂₄Zn₁₂P₉ oxide", "family": "silicate glasses and oxynitrides", "design": {"base": "Si", "second": "B", "second_percent": 24, "third": "P", "third_percent": 9, "fourth": "Zn", "fourth_percent": 12, "nitrogen": 0}, "nominal_atomic_percent": {"B": 8.56, "O": 64.35, "P": 3.21, "Si": 19.61, "Zn": 4.28}, "method": "One cell of this glass, which learned potentials quenched from the melt and DFT then relaxed. One cell's values scatter about the glass's. Springs kept the hot anions from pairing. So fast a quench leaves more disorder than a real glass has, and the composition may really crystallise or unmix. VASP then calculated the cells in r²SCAN+rVV10 at one k-point, without spin. A cell counts as relaxed if no force is over 0.15 eV/Å. A learned potential proposes how the ions follow a strain or a field, and directions in which it slides are pinned. That can leave one cell's modulus a fifth too high. The moduli are Voigt's averages, an upper bound. Neighbours are counted within 1.32 times the cation's usual distance to its three nearest anions, and their means are over the cations. The mean bond length averages each kind of bond's median. The formation energy is from the elements' crystals and molecules, whose runs had their own cutoff and k-meshes, with no correction. The electrons' responses are plain r²SCAN's. The spectrum is of independent electrons on a finer mesh, with the empty bands raised by HSE06's shift. Tauc's line is fitted where α is 30,000 to 200,000 per cm, and no gap is given where it ends well below the cells' lowest transitions. The index is at 633 nm, from ε∞ in a finite field, with that spectrum's dispersion.", "check_against_measurements": {"summary": "Against measurements on dense films and bulk glasses of oxides and oxynitrides, this method's mean error, and its root-mean-square error in a change, were: density 1% low and 5% (45 cases); Young's modulus 18% low and 21% (29 cases); index 1% high and 3% (34 cases); dielectric constant κ 3% low and 37% (76 cases); Tauc gap 13% low and 23% (31 cases, and 1 with no value). Over amorphous materials of all sorts, they were 1% high and 2% for 50 bond lengths, and 1% high and 13% for 53 coordination numbers. No formation energy or thermal conductivity was compared.", "properties": {"density": {"bar": "met", "least_change_taken_as_resolved": "12%"}, "Young's modulus": {"bar": "missed, with an error in a change of 21% (23% among films), against a bar of 11% and 64% for predicting no change", "least_change_taken_as_resolved": "26%"}, "refractive index": {"bar": "missed, with an error in a change of 4.1% among films, against a bar of 3.5% and 19% for predicting no change", "least_change_taken_as_resolved": "7%"}, "dielectric constant κ": {"bar": "missed, with an error in a change of 37% (45% among films), against a bar of 15% and 90% for predicting no change", "least_change_taken_as_resolved": "57%"}, "Tauc gap": {"bar": "missed, with an error in a change of 23%, against a bar of 9% and 39% for predicting no change", "least_change_taken_as_resolved": "26%"}, "mean bond length": {"bar": "missed, with an error in a change of 2.7% among films, against a bar of 2% and 22% for predicting no change", "least_change_taken_as_resolved": "4%"}, "mean coordination number": {"bar": "missed, with an error in a change of 13% (15% among films), against a bar of 10% and 69% for predicting no change", "least_change_taken_as_resolved": "17%"}}}, "atoms_in_the_cell": {"B": 9, "O": 65, "P": 3, "Si": 20, "Zn": 4}, "density_g_per_cm3": 2.383, "youngs_modulus_gpa": 47.399, "mean_coordination": 3.667, "mean_bond_length_angstrom": 1.585, "formation_energy_ev_per_atom": -2.662, "static_dielectric_constant": 4.918, "refractive_index": 1.496, "tauc_gap_ev": 6.395, "bulk_modulus_gpa": 27.774, "shear_modulus_gpa": 19.496, "electronic_dielectric_constant": 2.213, "hse06_gap_between_levels_at_gamma_ev": 5.829, "failures": [], "structure_from_the_learned_potential": {"cubic_cell_side_angstrom": 11.267, "positions_angstrom": {"B": [[8.921, 5.889, 1.993], [5.555, 2.805, 8.433], [4.931, 1.016, 9.379], [10.146, 3.355, 11.095], [6.536, 11.186, 5.52], [6.6, 10.682, 10.32], [10.235, 9.479, 7.434], [8.997, 10.546, 11.017], [4.527, 4.798, 0.285]], "O": [[10.301, 8.412, 6.647], [4.563, 8.377, 1.27], [6.064, 10.0, 0.126], [7.051, 6.121, 6.967], [0.834, 7.31, 3.944], [0.758, 5.208, 8.411], [7.211, 5.765, 9.577], [3.56, 0.828, 9.36], [5.189, 0.162, 5.607], [10.087, 3.085, 1.141], [10.21, 3.482, 3.764], [2.71, 0.29, 3.459], [1.982, 3.2, 9.297], [7.273, 7.49, 4.847], [2.593, 1.526, 1.079], [5.59, 4.271, 0.979], [6.029, 3.842, 3.544], [8.805, 9.746, 0.848], [0.986, 9.652, 11.042], [10.217, 5.518, 2.077], [3.653, 9.661, 10.61], [7.472, 0.756, 6.033], [4.705, 5.693, 10.555], [8.638, 4.256, 7.985], [4.234, 2.616, 5.228], [8.672, 1.601, 8.088], [0.516, 1.511, 4.002], [5.393, 2.311, 9.715], [6.011, 3.999, 8.058], [9.141, 2.978, 10.27], [7.934, 4.947, 2.108], [10.919, 2.945, 8.395], [5.186, 1.845, 7.53], [2.374, 6.281, 2.242], [6.951, 10.064, 4.888], [5.034, 5.85, 5.171], [9.898, 1.789, 5.794], [0.572, 10.856, 2.158], [3.419, 4.113, 3.283], [1.056, 4.009, 2.153], [9.019, 9.078, 3.478], [0.805, 10.243, 4.765], [5.765, 11.199, 9.371], [8.609, 7.198, 1.792], [6.608, 7.258, 0.28], [10.783, 9.425, 8.724], [10.195, 11.096, 10.645], [2.066, 8.699, 2.15], [7.928, 10.845, 10.211], [6.636, 8.781, 2.635], [3.337, 7.694, 4.061], [4.949, 7.915, 6.254], [4.669, 1.815, 2.74], [2.901, 9.803, 7.906], [5.698, 6.314, 2.544], [3.231, 4.439, 0.639], [10.882, 8.433, 1.642], [9.607, 10.664, 7.016], [2.564, 6.434, 6.285], [1.147, 0.206, 9.051], [5.558, 7.765, 9.137], [2.869, 0.925, 6.865], [0.001, 4.048, 10.583], [4.285, 10.814, 1.544], [0.686, 3.555, 5.74]], "P": [[2.09, 7.502, 3.152], [0.653, 3.908, 9.134], [4.552, 9.727, 0.506]], "Si": [[8.966, 0.822, 6.68], [9.3, 2.944, 8.65], [4.598, 3.091, 3.731], [2.576, 0.04, 8.229], [0.81, 9.479, 1.374], [6.172, 6.843, 5.844], [4.308, 1.369, 6.242], [0.164, 10.397, 9.826], [2.507, 4.649, 2.083], [7.242, 5.05, 8.14], [3.813, 6.934, 5.493], [5.991, 6.659, 10.172], [10.721, 3.989, 2.34], [7.478, 8.859, 4.016], [3.498, 0.849, 2.18], [11.008, 2.602, 4.909], [1.103, 0.055, 3.672], [9.328, 8.648, 1.919], [6.34, 4.831, 2.308], [5.978, 7.654, 1.703]], "Zn": [[1.342, 5.074, 6.519], [2.536, 2.09, 10.653], [4.155, 8.808, 8.728], [11.244, 8.635, 5.098]]}}, "structure_relaxed_by_dft": {"cubic_cell_side_angstrom": 11.269, "positions_angstrom": {"B": [[8.955, 5.888, 2.017], [5.437, 2.885, 8.499], [4.832, 1.057, 9.487], [10.154, 3.392, 11.084], [6.512, 11.197, 5.572], [6.564, 10.724, 10.37], [10.243, 9.449, 7.4], [8.964, 10.524, 11.029], [4.592, 4.791, 0.258]], "O": [[10.327, 8.377, 6.612], [4.566, 8.346, 1.26], [6.021, 10.031, 0.167], [7.017, 6.096, 6.949], [0.856, 7.231, 3.883], [0.741, 5.234, 8.369], [7.279, 5.829, 9.557], [3.48, 0.835, 9.408], [5.168, 0.168, 5.703], [10.123, 3.099, 1.126], [10.257, 3.452, 3.752], [2.735, 0.389, 3.49], [1.963, 3.237, 9.264], [7.252, 7.541, 4.879], [2.675, 1.624, 1.089], [5.635, 4.248, 0.968], [6.072, 3.825, 3.544], [8.761, 9.731, 0.861], [0.975, 9.619, 11.009], [10.255, 5.518, 2.097], [3.658, 9.596, 10.581], [7.457, 0.73, 6.121], [4.778, 5.712, 10.559], [8.541, 4.17, 7.944], [4.247, 2.597, 5.201], [8.737, 1.523, 8.154], [0.439, 1.386, 4.069], [5.22, 2.386, 9.781], [5.903, 4.098, 8.194], [9.133, 3.022, 10.272], [7.973, 4.936, 2.108], [10.898, 2.987, 8.388], [5.141, 1.957, 7.548], [2.452, 6.239, 2.212], [6.906, 10.119, 4.855], [5.027, 5.867, 5.132], [9.844, 1.821, 5.818], [0.672, 10.865, 2.119], [3.475, 4.047, 3.218], [1.095, 3.99, 2.13], [8.997, 9.115, 3.494], [0.954, 10.089, 4.667], [5.728, 0.038, 9.462], [8.625, 7.198, 1.845], [6.656, 7.303, 0.274], [10.737, 9.397, 8.712], [10.172, 11.05, 10.655], [2.07, 8.639, 2.093], [7.893, 10.846, 10.231], [6.617, 8.783, 2.644], [3.34, 7.693, 4.025], [4.909, 7.91, 6.27], [4.773, 1.752, 2.73], [2.896, 9.829, 7.901], [5.728, 6.294, 2.518], [3.277, 4.41, 0.578], [10.871, 8.474, 1.667], [9.647, 10.64, 6.951], [2.539, 6.416, 6.233], [1.077, 0.183, 9.014], [5.577, 7.802, 9.134], [2.842, 0.97, 6.901], [0.001, 4.095, 10.56], [4.15, 10.753, 1.528], [0.708, 3.501, 5.736]], "P": [[2.111, 7.456, 3.102], [0.636, 3.946, 9.111], [4.517, 9.694, 0.499]], "Si": [[8.972, 0.8, 6.708], [9.28, 2.925, 8.655], [4.654, 3.044, 3.707], [2.53, 0.057, 8.246], [0.828, 9.467, 1.346], [6.149, 6.853, 5.844], [4.287, 1.403, 6.281], [0.13, 10.368, 9.809], [2.555, 4.608, 2.038], [7.208, 5.053, 8.15], [3.795, 6.939, 5.461], [6.046, 6.703, 10.164], [10.76, 3.984, 2.335], [7.455, 8.899, 4.026], [3.53, 0.862, 2.179], [10.997, 2.557, 4.922], [1.154, 0.011, 3.665], [9.314, 8.664, 1.944], [6.379, 4.811, 2.301], [5.994, 7.651, 1.697]], "Zn": [[1.333, 5.046, 6.482], [2.626, 2.302, 10.7], [4.143, 8.796, 8.688], [0.045, 8.547, 5.088]]}}, "run_times": ["melt and quench on the learned potential PET-MAD-S 1.6 (with VASP's single points, to correct its pressure), 6 runs (99 to 104 atoms): 5,603 to 8,614 s each on 4 vCPUs (AMD EPYC, Intel Xeon).", "r²SCAN+rVV10 relaxation in VASP, 6 runs (99 to 104 atoms): 625 to 1,661 s each on 16 vCPUs (AMD EPYC, Intel Xeon).", "r²SCAN response to a field in VASP, 4 runs (99 to 103 atoms): 1,483 to 2,272 s each on 16 vCPUs (AMD EPYC).", "r²SCAN response to a field in VASP (again, by damped steps, as the Born charges had missed their sum rule), 2 runs (101 to 103 atoms): 1,247 to 3,015 s each on 16 vCPUs (AMD EPYC, Intel Xeon).", "r²SCAN+rVV10 force constants in VASP, 4 runs (99 to 103 atoms): 1,136 to 1,792 s each on 16 vCPUs (AMD EPYC, Intel Xeon).", "r²SCAN+rVV10 elastic constants in VASP, 6 runs (99 to 104 atoms): 1,526 to 2,682 s each on 16 vCPUs (AMD EPYC, Intel Xeon).", "HSE06 levels in VASP, 4 runs (99 to 103 atoms): 176 to 202 s each on 16 vCPUs (AMD EPYC, Intel Xeon).", "r²SCAN optical spectrum in VASP, 4 runs (99 to 103 atoms): 472 to 792 s each on 16 vCPUs (AMD EPYC, Intel Xeon)."]}